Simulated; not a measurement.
{"formula": "HfTi2NiIr2Al3", "space_group": "Amm2", "property": "Bader charges", "method": {"name": "r²SCAN, with Bader's analysis of the density", "program": "our DFT code", "known_error": "In our tests on over 100 crystals, our DFT code's and VASP's mean charges of an element differed by 0.01 e in the median, and by about 0.3 e at most, in perchlorates, where our DFT code's match a calculation with all the electrons."}, "notes": ["Sites are numbered by element in the order of the structure's list, and are given only where an element's atoms differ by 0.05 e or more.", "A Bader charge is not an oxidation state: in a salt it's usually smaller, and in an alloy it also counts how the atoms share the space.", "Our own script averages the atoms' charges, and gives any maximum of the density on a bond between two like atoms of a non-metal or metalloid to those atoms.", "Electrons between the atoms, as in an electride, count as an atom's unless the density has a maximum there.", "The values leave out spin–orbit coupling."], "values": {"mean_charges_e": {"Hf": 1.6, "Ti": 1.47, "Ni": -3.09, "Ir": -2.97, "Al": 1.5}, "charges_of_unlike_sites_e": {"Al1": 1.46, "Al2": 1.51}, "mean_basin_volumes_Å3": {"Hf": 13.0, "Ti": 10.0, "Ni": 24.3, "Ir": 27.7, "Al": 8.3}}, "structure": {"cell": {"a": 3.092, "b": 12.489, "c": 7.13}, "sites": [["Hf", "2a", 0, 0, 0], ["Ti", "4d", 0, 0.1958, 0.4095], ["Ni", "2a", 0, 0, 0.6094], ["Ir", "4e", 0.5, 0.1702, 0.1095], ["Al", "2b", 0.5, 0, 0.3525], ["Al", "4e", 0.5, 0.133, 0.733]], "relaxed_in": "r²SCAN", "starting_structure": "a calculated one from the Open Quantum Materials Database"}, "ground_state": {"method": "r²SCAN", "program": "our DFT code", "energy_above_hull_meV_per_atom": 31, "magnetic_order": "none"}, "run_times": {"this_property": ["Our DFT code, r²SCAN single point with Bader charges (9 atoms, 660 k-points): 53 s on 4 vCPUs (AMD EPYC)."]}}